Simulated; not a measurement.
{"formula": "LaIrPtIn5", "space_group": "Imm2", "property": "relaxed structure and formation energy", "method": {"name": "r²SCAN", "program": "our DFT code", "known_error": "On alloys and other crystals with few anions or none in our tests, it missed measured formation enthalpies by 0.05 eV per atom and volumes by 1.5% on average. Its competing phases and elements may have used any of our builds. Put on one zero, their energies agreed within 0.13 meV per atom in nine of ten, but about one magnetic run in fifty ended in another state."}, "notes": ["A learned potential took the relaxation's first steps, and DFT finished it. No distortion of lower symmetry was looked for, except any that an order of spins or orbitals brings, so the crystal may be unstable against one.", "The values with spin–orbit coupling rest on a further run, with no atom moved. All the others leave it out. In our tests on six compounds, our DFT code and VASP differed by 0.01 eV per atom on average in the coupling's effect on the formation energy.", "The hull is built from a list of measured and predicted phases of these elements, in the same method. Most of those were relaxed by a learned potential and then loosely by DFT, which in a few left the potential's cell as it was.", "In our tests the cohesive energies of 22 transition metals missed by 0.4 eV per atom on average, and a compound carries its elements' errors in proportion.", "The states at the Fermi level are averaged over about 0.1 eV.", "A label such as In1 counts that element's sites, in the structure's order.", "The formation energy is relative to double hcp La, fcc Ir, fcc Pt and tetragonal In.", "Our list of phases has no other structure of this formula, so none was compared."], "structure": {"cell": {"a": 4.303, "b": 8.208, "c": 10.336}, "sites": [["La", "2a", 0, 0, 0], ["Ir", "2b", 0, 0.5, 0.2676], ["Pt", "2b", 0, 0.5, 0.7523], ["In", "2b", 0, 0.5, 0.0106], ["In", "4d", 0, 0.1895, 0.6665], ["In", "4d", 0, 0.1922, 0.3566]], "relaxed_in": "r²SCAN", "before_relaxation": {"source": "a calculated one from the Open Quantum Materials Database", "space_group": "Imm2", "cell": {"a": 4.3, "b": 8.302, "c": 10.396}, "sites": [["La", "2a", 0, 0, 0], ["Ir", "2b", 0, 0.5, 0.2649], ["Pt", "2b", 0, 0.5, 0.7465], ["In", "2b", 0, 0.5, 0.0065], ["In", "4d", 0, 0.19, 0.6628], ["In", "4d", 0, 0.1942, 0.3559]]}}, "values": {"formation_energy_eV_per_atom": -0.577, "energy_above_hull_meV_per_atom": 45, "cohesive_energy_eV_per_atom": 4.17, "band_gap_eV": 0.0, "states_at_fermi_level_per_eV_per_atom": 0.29, "unenhanced_sommerfeld_coefficient_mJ_per_K2_per_mol_of_atoms": 0.67, "density_g_per_cm3": 10.01, "volume_Å3_per_atom": 22.82, "magnetic_order": "none", "formation_energy_with_spin_orbit_eV_per_atom": -0.567, "band_gap_with_spin_orbit_eV": 0.0, "states_at_fermi_level_with_spin_orbit_per_eV_per_atom": 0.29, "dimensions_of_bonding": 3, "is_polar": true, "nearest_neighbours_Å": {"Ir–In": 2.66, "Pt–In": 2.67, "La–Ir": 3.23}, "neighbours": {"La": "2 Ir at 3.23 Å, 2 Pt at 3.38 Å and 10 In (4 at 3.63, 4 at 3.75 and 2 at 3.78 Å)", "Ir": "7 In (1 at 2.66, 2 at 2.69 and 4 at 2.85 Å) and 2 La at 3.23 Å", "Pt": "7 In (1 at 2.67, 2 at 2.70 and 4 at 2.88 Å) and 2 La at 3.38 Å", "In1": "1 Ir at 2.66 Å, 1 Pt at 2.67 Å (Ir–In–Pt 180°) and 8 In at 3.11 Å", "In2": "1 Pt at 2.70 Å, 2 Ir at 2.85 Å, 6 In (2 at 3.07, 3 at 3.11 and 1 at 3.20 Å) and 3 La (2 at 3.75 and 1 at 3.78 Å)", "In3": "1 Ir at 2.69 Å, 2 Pt at 2.88 Å, 6 In at 3.07 to 3.20 Å and 2 La at 3.63 Å"}, "lowest_mixture_of_other_formulas": [{"formula": "LaIrIn4", "space_group": "Cmcm", "share_of_atoms": 0.404, "formation_energy_eV_per_atom": -0.574, "structure_is_from": "Alexandria"}, {"formula": "PtIn2", "space_group": "Fm-3m", "share_of_atoms": 0.317, "formation_energy_eV_per_atom": -0.608, "structure_is_from": "the Materials Project"}, {"formula": "La5Ir6In11", "space_group": "Cmmm", "share_of_atoms": 0.211, "formation_energy_eV_per_atom": -0.68, "structure_is_by_analogy": true}, {"formula": "LaPt2In4", "space_group": "Pnma", "share_of_atoms": 0.067, "formation_energy_eV_per_atom": -0.797, "structure_is_from": "Alexandria"}], "energy_above_that_mixture_meV_per_atom": 45}, "notes_on_the_results": {"notes": ["No lower state came from starting with parallel or opposed spins."]}, "run_times": {"relaxation_and_ground_state": ["The learned potential PET-MAD, first guess at the structure, which DFT may not use (8 atoms): 15 s on 4 vCPUs (AMD EPYC).", "Our DFT code, r²SCAN single point, 7 runs (8 atoms): from 12 s (192 k-points, light settings) to 29 s (540 k-points) on 4 vCPUs (AMD EPYC), summing to 2.4 min.", "Our DFT code, r²SCAN single point, 3 runs (16 atoms, spin-polarised, light settings): from 22 s (96 k-points) to 25 s (128 k-points) on 16 vCPUs (AMD EPYC), summing to 72 s.", "Our DFT code, r²SCAN relaxation, 2 runs (8 atoms): 14 s (288 k-points, 5 steps) and 16 s (540 k-points, 4 steps) on 16 vCPUs (AMD EPYC).", "Our DFT code, r²SCAN single point with band energies (8 atoms, 288 k-points, bands at 192 k-points): 19 s on 16 vCPUs (AMD EPYC).", "Our DFT code, r²SCAN single point with density of states (8 atoms, 135 k-points, 1,080-point k-mesh for the density of states): 13 s on 16 vCPUs (AMD EPYC).", "Our DFT code, r²SCAN+SOC single point with density of states (8 atoms, 135 k-points, 1,080-point k-mesh for the density of states): 25 s on 16 vCPUs (AMD EPYC).", "Together these used 53 vCPU-minutes."]}}